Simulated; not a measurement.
{"formula": "CaAgSb", "space_group": "Pnma", "property": "point defect", "of": {"defect": "C on Sb's site"}, "method": {"name": "HSE06 supercell at one k-point, with the atoms held where r²SCAN left them after a search in PBEsol, and corrected for its size", "program": "VASP 6.6.1, with our DFT code for the band gap and the permittivities, and pydefect 0.10.1 for the correction", "known_error": "Only two deep acceptors' levels were checked, which were 0.06 and 0.13 eV deeper than measured."}, "notes": ["Charges from +3 to −1 were calculated, in a supercell of 48 atoms whose images lie 11.5 Å apart. There, at one mean-value k-point, away from Γ, VASP relaxed 17 defect structures with PBEsol, and then, with r²SCAN, the best at each charge that the defect held. A relaxation stops, often at its first step in the second functional, once it is predicted to gain under 4 meV more in the first or 8 meV in the second, and that gain is counted. One that runs out of steps may have up to 50 meV left. The size correction (after Kumagai and Oba) uses a static permittivity of 19 to 21 by axis.", "Only the nearest neighbours are listed, so longer bonds may be left out.", "A shallow level's depth isn't the hybrid's own, since the model takes its mass and permittivity from the study in r²SCAN.", "The remaining notes are on the crystal's structure and ground state.", "A real form can lie above another if it is made at high pressure or temperature. DFT can also misrank two forms, as r²SCAN puts rutile above anatase, and hcp Co above bcc."], "caution": "Some of these results are doubtful; see the notes after them.", "structure": {"cell": {"a": 7.713, "b": 4.586, "c": 8.47}, "sites": [["Ca", "4c", 0.0223, 0.25, 0.1932], ["Ag", "4c", 0.1382, 0.25, 0.5634], ["Sb", "4c", 0.2566, 0.25, 0.8847]], "relaxed_in": "r²SCAN", "starting_structure": "a measured one from the Crystallography Open Database"}, "values": {"host_band_gap_eV": 0.42, "stable_charges": [0, -1], "transition_levels": [{"charges": "0/-1", "above_valence_band_eV": 0.0, "below_conduction_band_eV": 0.42, "kind": "shallow acceptor"}]}, "ground_state": {"method": "r²SCAN", "program": "our DFT code", "energy_above_hull_meV_per_atom": 7, "magnetic_order": "none"}, "notes_on_the_results": {"notes": ["VASP then ran HSE06 on two of the defect's structures and on the perfect cell, with the atoms held. Those are the states that were stable in r²SCAN or might become so, and the hybrid hasn't tested any other charge. The valence-band top is the perfect cell's highest level, moved by r²SCAN's step from its k-point to the true top, and the gap of 0.4 eV is HSE06's by our DFT code. These values leave out spin–orbit coupling, which narrows the ground state's gap by 0.07 eV.", "As the Fermi level rises through the gap, the defect's charge goes from 0 to −1. (0/−1) is shallow: no deeper state of its hole was found, and a hydrogen-like model with a calculated band mass of 0.17 free-electron masses binds it by under 0.01 eV. No positive state was found to be stable in the gap.", "Counting from the valence-band top, the study from r²SCAN's energies, in the same gap, has (0/−1) shallow, under 0.01 eV from the valence-band top by a hydrogen-like model.", "At a charge of −1, it has 3 Ag at 2.28 Å and 3 Ca at 2.58 Å, where Sb had 4 Ag at 2.87 to 2.98 Å and 5 Ca at 3.18 to 3.29 Å, and lies 0.6 Å off the site, and 3 Ag atoms have moved 0.8 to 0.9 Å towards the defect's site.", "In HSE06 some of the charge is in a band at a charge of 0, so that state is left out.", "These further numbers aren't settled. A state at a charge of 0 isn't counted, since some of the charge is in a band. If it is counted, then by HSE06's own states, at 0 and −1, (0/−1) lies 0.50 eV inside the valence band. The energy of so spread a hole depends on the cell. At its one k-point, the perfect crystal's highest filled level lies 0.69 eV below the valence-band top, and the hole gains up to 0.11 eV by exchange with itself.", "The remaining notes are on the crystal's structure and ground state.", "The crystal lies 7 meV per atom above another structure of this formula, one built by analogy with a form of CaAgAs, in space group P-62m.", "In r²SCAN, a gap as narrow as this crystal's is often half the real one, or less."]}, "run_times": {"this_property": ["Our DFT code, r²SCAN single point (12 atoms, 45 k-points): 9 s on 4 vCPUs (AMD EPYC).", "Our DFT code, HSE06 single point with band energies, 4 runs (12 atoms, 54 k-points): from 2.4 min (bands at 4 k-points) to 4.7 min (bands at 13 k-points) on 16 vCPUs (AMD EPYC), summing to 13 min.", "Our DFT code, r²SCAN single point with band energies (12 atoms, 72 k-points, bands at 4 k-points): 13 s on 4 vCPUs (AMD EPYC).", "Our DFT code, r²SCAN DFPT Γ-point phonons, permittivity and Born charges with their ground state (12 atoms, 144 k-points, further k-points of its own for the field's response): 4.0 min on 16 vCPUs (AMD EPYC).", "pydefect, finite-size charge corrections, 19 runs: 1 to 3 s each on 4 vCPUs, summing to 40 s.", "Its runs, timed or not, include those on the perfect crystal, and the semilocal search for the defect's structures."]}}